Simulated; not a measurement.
{"formula": "LaTiO2N", "space_group": "I2_12_12_1", "property": "Seebeck coefficient against doping and temperature", "of": {"carriers": "holes"}, "method": {"name": "Boltzmann equation at a constant relaxation time, on r²SCAN's bands with spin–orbit coupling", "program": "The DFT code and BoltzTraP2 26.3.1", "known_error": "In our only tests with gaps over 1 eV in r²SCAN, on three oxides and TiCoSb, whose gaps reach 2.2 eV, it fell short of all 14 measured coefficients, typically by a third."}, "notes": ["BoltzTraP2 interpolated the bands from 384 k-points that symmetry leaves distinct, and misses further points near the edges by about 1 meV.", "Each mass is that of one parabolic band with as many holes and the same conductivity or Seebeck coefficient.", "While one sign of carrier conducts, the coefficient depends on how the relaxation time changes with energy, and not on its length. The second set of values has scattering in proportion to the density of states, which in doped crystals missed measurements by more, nearly always falling short, and sometimes had the wrong sign.", "The highest power factor is sought among the dopings of 10¹⁷ to 10²¹ per cm³ that give the coefficient the carriers' own sign, and leave the Fermi level within 0.5 eV of the gap.", "Doping only moves the Fermi level in the static crystal's bands, which is crude at 10²¹ per cm³. Phonon drag and polarons are left out, and whether the crystal can be so doped or so heated isn't calculated.", "The remaining notes are on the crystal's structure and ground state.", "The gap in r²SCAN is typically 20 to 30% too narrow, by our tests."], "caution": "Some of these results are doubtful; see the notes after them.", "values": {"net_doping_per_cm3": [1e+18, 1e+19, 1e+20, 1e+21], "seebeck_coefficient_microvolt_per_K": {"300 K": [611, 413, 219, 55], "600 K": [682, 484, 287, 102], "900 K": [722, 524, 327, 137]}, "seebeck_coefficient_with_scattering_by_density_of_states_microvolt_per_K": {"300 K": [572, 376, 190, 44], "600 K": [655, 457, 262, 81], "900 K": [694, 497, 299, 108]}, "seebeck_coefficient_by_axis_microvolt_per_K": {"a": {"300 K": [609, 411, 216, 52], "600 K": [677, 479, 281, 93], "900 K": [712, 515, 317, 123]}, "b": {"300 K": [613, 415, 221, 57], "600 K": [685, 487, 290, 106], "900 K": [727, 529, 331, 142]}, "c": {"300 K": [555, 356, 155, -23], "600 K": [604, 406, 206, 45], "900 K": [670, 506, 316, 250]}}, "conductivity_over_relaxation_time_1e18_per_ohm_m_s": {"300 K": [0.028, 0.28, 2.7, 24], "600 K": [0.025, 0.25, 2.5, 22], "900 K": [0.023, 0.23, 2.3, 21]}, "conductivity_over_relaxation_time_by_axis_1e18_per_ohm_m_s": {"a": {"300 K": [0.027, 0.27, 2.6, 22], "600 K": [0.024, 0.24, 2.4, 20], "900 K": [0.021, 0.21, 2.1, 18]}, "b": {"300 K": [0.055, 0.55, 5.5, 49], "600 K": [0.051, 0.51, 5.1, 46], "900 K": [0.048, 0.48, 4.7, 44]}, "c": {"300 K": [0.00077, 0.0076, 0.066, 0.13], "600 K": [0.0004, 0.0039, 0.035, 0.13], "900 K": [0.00028, 0.0027, 0.026, 0.17]}}, "undoped_seebeck_coefficient_microvolt_per_K": {"900 K": -154}, "undoped_seebeck_coefficient_with_scattering_by_density_of_states_microvolt_per_K": {"900 K": -23}, "undoped_seebeck_coefficient_by_axis_microvolt_per_K": {"a": {"900 K": -271}, "b": {"900 K": 125}, "c": {"900 K": -1128}}, "undoped_conductivity_over_relaxation_time_1e18_per_ohm_m_s": {"900 K": 0.00088}, "undoped_conductivity_over_relaxation_time_by_axis_1e18_per_ohm_m_s": {"a": {"900 K": 0.00093}, "b": {"900 K": 0.0014}, "c": {"900 K": 0.0003}}, "undoped_carriers_of_each_sign_per_cm3": {"900 K": 1.7e+16}, "fermi_level_below_the_valence_band_top_eV": {"300 K": [-0.12, -0.06, 0.01, 0.14], "600 K": [-0.29, -0.17, -0.05, 0.13], "900 K": [-0.48, -0.31, -0.12, 0.11]}, "conductivity_mass_in_electron_masses": {"300 K": [1.0, 1.0, 1.0, 1.2], "600 K": [1.1, 1.1, 1.1, 1.3], "900 K": [1.2, 1.2, 1.2, 1.4]}, "seebeck_mass_in_electron_masses": {"300 K": [2.5, 2.5, 2.4, 1.9], "600 K": [2.2, 2.2, 2.1, 1.8], "900 K": [2.0, 2.0, 1.9, 1.8]}, "highest_power_factor_over_relaxation_time_1e10_W_per_m_K2_s": {"300 K": 14, "600 K": 28, "900 K": 41}, "doping_at_that_power_factor_per_cm3": {"300 K": 2e+20, "600 K": 4e+20, "900 K": 7e+20}, "seebeck_coefficient_at_that_power_factor_microvolt_per_K": {"300 K": 161, "600 K": 169, "900 K": 170}, "gap_of_these_bands_eV": 1.59}, "structure": {"cell": {"a": 5.614, "b": 5.629, "c": 7.778}, "sites": [["La", "4b", 0.25, 0.0072, 0], ["Ti", "4a", 0.7302, 0, 0.25], ["O", "4b", 0.25, 0.5727, 0], ["O", "4c", 0, 0.25, 0.2062], ["N", "4c", 0, 0.25, 0.7849]], "relaxed_in": "r²SCAN", "starting_structure": "a calculated one from the Materials Project"}, "ground_state": {"method": "r²SCAN", "program": "dft", "energy_above_hull_meV_per_atom": 0, "magnetic_order": "none"}, "notes_on_the_results": {"notes": ["The bands have a gap of 1.59 eV, against a gap of 1.60 eV without spin–orbit coupling. r²SCAN puts empty f bands too low and filled ones too high, so these results would be unreliable if the narrow f bands of La lay near a band edge, which this calculation doesn't tell.", "Within 0.3 eV of their top, the valence bands have maxima at the zone-boundary point k = (0, 0, 1) (one valley). Here k is in the reciprocal axes of the conventional cell. Valleys with a barrier of under 15 meV between them count as one.", "The undoped values hang on the gap, and the coefficient above all on the assumption that electrons and holes have the same relaxation time. At 900 K they hold only for a perfect crystal, since a real one's defects can outnumber so few carriers. At 300 and 600 K the gap is too wide for the sums to give them.", "The values without an axis are for grains of all orientations side by side. It can conduct under 5% as well along c as it does at best, so the coefficient there is of little use."]}, "run_times": {"this_property": ["r²SCAN+SOC single point with band energies, 3 runs (10 atoms, 4×4×4 k-mesh): from 14 s (bands at 58 k-points) to 30 s (bands at 164 k-points) on 16 vCPUs (AMD EPYC), summing to 74 s.", "BoltzTraP2, band interpolation and Boltzmann transport (10 atoms, 16 bands, 384 irreducible k-points): 11 s on 4 vCPUs (AMD EPYC).", "BoltzTraP2, band interpolation and search for valleys (10 atoms, 16 bands, 384 irreducible k-points): 5 s on 4 vCPUs (AMD EPYC).", "Together these used 21 vCPU-minutes."]}}